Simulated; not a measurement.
{"formula": "TlCu2ZrF8", "space_group": "C2/m", "property": "Bader charges", "method": {"name": "r²SCAN+U (U = 3 eV on Cu), with Bader's analysis of the density", "program": "our DFT code", "known_error": "In our tests on over 100 crystals, our DFT code's and VASP's mean charges of an element differed by 0.01 e in the median, and by about 0.3 e at most, in perchlorates, where our DFT code's match a calculation with all the electrons."}, "notes": ["A Bader charge is not an oxidation state: in a salt it's usually smaller, and in an alloy it also counts how the atoms share the space.", "Our own script averages the atoms' charges, and gives any maximum of the density on a bond between two like atoms of a non-metal or metalloid to those atoms.", "Electrons between the atoms, as in an electride, count as an atom's unless the density has a maximum there.", "The values leave out spin–orbit coupling.", "The remaining notes are on the crystal's structure and ground state.", "r²SCAN+U can choose the wrong magnetic order, or give one to a crystal that really has none."], "caution": "The crystal's structure or ground state is in some doubt; see the notes after the results.", "structure": {"cell": {"a": 8.105, "b": 6.425, "c": 7.885, "beta": 109.3}, "sites": [["Tl", "2a", 0, 0, 0], ["Cu", "4i", 0.4595, 0, 0.7932], ["Zr", "2c", 0, 0, 0.5], ["F", "4i", 0.2621, 0, 0.5616], ["F", "4i", 0.3401, 0, 0.9856], ["F", "8j", 0.027, 0.2171, 0.6917]], "relaxed_in": "r²SCAN+U (U = 3 eV on Cu)", "starting_structure": "a calculated one from the Alexandria database"}, "values": {"mean_charges_e": {"Tl": 0.91, "Cu": 1.13, "Zr": 2.88, "F": -0.76}, "mean_basin_volumes_Å3": {"Tl": 30.6, "Cu": 12.3, "Zr": 9.8, "F": 15.8}}, "ground_state": {"method": "r²SCAN+U", "program": "our DFT code", "energy_above_hull_meV_per_atom": 127, "magnetic_order": "ferromagnetic", "kind_of_order_is_decided_in_this_method": false}, "notes_on_the_results": {"notes": ["The remaining notes are on the crystal's structure and ground state.", "The lowest calculated mixture of competing phases rests on the fitted energy of Cu, with which that metal's compounds are usually off by 0.1 eV for each of its atoms, and seldom by over 0.3. Alloys and other metal-rich compounds of Cu are left out in r²SCAN+U, and one of them might lower the mixture.", "The magnetic order is undecided, since the lowest states are too close to rank with confidence.", "The ground state's Fermi level lies about 0.2 eV above a gap of about 1.9 eV, with 1 electron between them for every 12 atoms, and about 0.2 eV below a gap of about 2.1 eV, with 1 hole between them for every 12 atoms.", "The crystal comes out as a metal with its U, which suits insulators: a U favours moments, and an order of charges or orbitals that would open a gap can be missed."]}, "run_times": {"this_property": ["Our DFT code, r²SCAN+U single point with Bader charges (12 atoms, 480 k-points, spin-polarised): 88 s on 16 vCPUs (Intel Xeon)."]}}